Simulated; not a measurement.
{"formula": "BP", "crystal": "BP", "space_group": "F-43m", "property": "how much a point defect lowers the lattice thermal conductivity", "of": {"defect": "Ni on B's site", "site": "4a (0, 0, 0)", "charge": 0, "unpaired_electrons": 1, "masses_amu": {"Ni": 58.7, "B": 10.8}, "1e20_per_cm3_as_percent_of_the_atoms": 0.12}, "method": {"programs": "VASP 6.6.1, with our own scripts for the relaxations and force constants", "steps": ["The defect's spin and starting structure were taken from a separate search of ours in VASP, among several structures. By that search's energies in r²SCAN, set against HSE06's band edges, this is its stable charge for Fermi levels from 0.53 to 1.18 eV above the valence-band top, in a gap of 1.96 eV.", "The aim was to relax it in r²SCAN in supercells of 64 and 216 sites, and in HSE06 and PBEsol in 64, and to take its force constants from moving the nearby atoms by ±0.02 Å, for its scattering of phonons. The runs have a cutoff of 420 eV and one k-point, away from Γ, but for r²SCAN's relaxation in the small supercell, which has 4 symmetric ones."], "sites_in_the_supercells": {"small": 64, "large": 216}}, "no_result": "Its force constants in r²SCAN, in the small supercell, leave one distortion unstable, but relaxing along that gained under 1 meV. So either its well is too flat for these force constants to resolve, or the single k-point has softened it, and no harmonic scattering rates can be given.", "structure": {"host": {"cell_in_Å": {"r²SCAN": {"a": 4.532}, "HSE06": {"a": 4.516}, "PBEsol": {"a": 4.521}}, "sites_in_r²SCAN": [["B", "4a", 0.0, 0.0, 0.0], ["P", "4c", 0.25, 0.25, 0.25]], "starting_structure": "a measured one from the Crystallography Open Database"}}, "run_times": ["r²SCAN relaxation in VASP, 2 runs (64 atoms): 826 to 989 s each on 32 vCPUs (AMD EPYC, Intel Xeon).", "r²SCAN relaxation in VASP, 2 runs (64 atoms): 241 to 320 s each on 16 vCPUs (AMD EPYC).", "r²SCAN force constants in VASP, 2 runs (64 atoms): 219 to 1,798 s each on 16 vCPUs (AMD EPYC, Intel Xeon).", "the change in the force constants, and the supercell's stability: 2 s on 4 vCPUs (AMD EPYC)."]}